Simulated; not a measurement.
{"formula": "CaPtAgGa2", "space_group": "P4/nmm", "property": "electric field gradients and quadrupole couplings", "method": {"name": "r²SCAN", "program": "dft", "known_error": "These runs use's own PAW data, which differ from the ground state's."}, "notes": ["The gradients are for atoms at rest. Vzz is the tensor's principal value of largest size. A coupling is the size of eQVzz/h, for the isotope's tabulated quadrupole moment Q (Stone, IAEA, INDC(NDS)-0833, 2021). A site's number counts its element's sites in the structure's order.", "Spin–orbit coupling is left out, which can move the gradients at and beside Pt. In our tests it moved some heavy elements' by next to nothing, and Bi's in Bi₂Se₃ by over half.", "We haven't compared a gradient at Pt with measurement, so the known error doesn't cover it."], "caution": "Some of these results are doubtful; see the notes after them.", "values": {"sites": {"Ca": {"Vzz_1e21_V_per_m2": 2.0, "asymmetry": 0.0, "isotope": "43Ca", "quadrupole_coupling_size_MHz": 1.97, "highest_NQR_line_MHz": 0.422}, "Pt": {"Vzz_1e21_V_per_m2": -4.26, "asymmetry": 0.0, "Vzz_axis": "along c (towards a neighbouring Ga)"}, "Ag": {"Vzz_1e21_V_per_m2": 1.3, "asymmetry": 0.0}, "Ga1": {"Vzz_1e21_V_per_m2": -1.62, "asymmetry": 0.0, "isotope": "69Ga", "quadrupole_coupling_size_MHz": 6.68, "highest_NQR_line_MHz": 3.34}, "Ga2": {"Vzz_1e21_V_per_m2": -5.68, "asymmetry": 0.0, "isotope": "69Ga", "quadrupole_coupling_size_MHz": 23.5, "highest_NQR_line_MHz": 11.7}}}, "structure": {"origin_choice": 2, "cell": {"a": 4.26, "c": 10.816}, "sites": [["Ca", "2c", 0.25, 0.25, 0.262], ["Pt", "2c", 0.25, 0.25, 0.6274], ["Ag", "2a", 0.75, 0.25, 0], ["Ga", "2b", 0.75, 0.25, 0.5], ["Ga", "2c", 0.25, 0.25, 0.8543]], "relaxed_in": "r²SCAN", "starting_structure": "a calculated one from the Open Quantum Materials Database"}, "ground_state": {"method": "r²SCAN", "program": "dft", "energy_above_hull_meV_per_atom": 24, "magnetic_order": "none"}, "notes_on_the_results": {"notes": ["By Löwdin's projections in the DFT code, Pt's d orbitals hold 9.04 electrons, and dxy + dx²−y² − (dxz + dyz)/2 − dz² is +0.02, with z along the axis of Vzz. These counts move charge from anions to cations, so they compare only between sites with like neighbours, and to about 0.03 electron. A positive imbalance makes Vzz more positive, but uneven p orbitals, which aren't counted, often outweigh it.", "The gradient at Pt is what is left of large parts that cancel.", "At Ca, Ag, Ga1 and Ga2, a coarser mesh of k-points may change the gradient by up to a quarter, or by 0.04 × 10²¹ V/m² where it is small."]}, "run_times": {"this_property": ["r²SCAN single point with electric field gradients (10 atoms, 1,960 k-points): 2.0 min on 4 vCPUs (Intel Xeon).", "r²SCAN single point with electric field gradients on a coarser k-mesh as a check (10 atoms, 968 k-points): 86 s on 4 vCPUs (Intel Xeon).", "r²SCAN single point (10 atoms, 432 k-points): 19 s on 4 vCPUs (AMD EPYC).", "Together these used 15 vCPU-minutes."]}}